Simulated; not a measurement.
{"formula": "RhAuIn2", "space_group": "P4/mmm", "property": "electric field gradients and quadrupole couplings", "method": {"name": "r²SCAN", "program": "dft", "known_error": "These runs use's own PAW data, which differ from the ground state's."}, "notes": ["The gradients are for atoms at rest. Vzz is the tensor's principal value of largest size. A coupling is the size of eQVzz/h, for the isotope's tabulated quadrupole moment Q (Stone, IAEA, INDC(NDS)-0833, 2021).", "Spin–orbit coupling is left out, which can move the gradients at and beside Au and In. In our tests it moved some heavy elements' by next to nothing, and Bi's in Bi₂Se₃ by over half."], "caution": "Some of these results are doubtful; see the notes after them.", "values": {"sites": {"Rh": {"Vzz_1e21_V_per_m2": 2.36, "asymmetry": 0.0}, "Au": {"Vzz_1e21_V_per_m2": 4.89, "asymmetry": 0.0, "Vzz_axis": "along c", "isotope": "197Au", "quadrupole_coupling_size_MHz": 64.7, "highest_NQR_line_MHz": 32.3}, "In": {"Vzz_1e21_V_per_m2": 1.47, "asymmetry": 0.0, "isotope": "115In", "quadrupole_coupling_size_MHz": 27.5, "highest_NQR_line_MHz": 4.58}}}, "structure": {"cell": {"a": 3.188, "c": 7.122}, "sites": [["Rh", "1a", 0, 0, 0], ["Au", "1b", 0, 0, 0.5], ["In", "2h", 0.5, 0.5, 0.2296]], "relaxed_in": "r²SCAN", "starting_structure": "a calculated one from the Alexandria database"}, "ground_state": {"method": "r²SCAN", "program": "dft", "energy_above_hull_meV_per_atom": 104, "magnetic_order": "none"}, "notes_on_the_results": {"notes": ["By Löwdin's projections in the DFT code, Au's d orbitals hold 9.67 electrons, and dxy + dx²−y² − (dxz + dyz)/2 − dz² is +0.02, with z along the axis of Vzz. These counts move charge from anions to cations, so they compare only between sites with like neighbours, and to about 0.03 electron. A positive imbalance makes Vzz more positive, but uneven p orbitals, which aren't counted, often outweigh it.", "The gradient at Au is less sure than the known error says. Those of linear gold(I) were 11 to 38% too small, and those of square-planar gold(III) up to 1.9 mm/s off, most of all where the measured one is near zero.", "At Rh and In, a coarser mesh of k-points may change the gradient by up to a quarter, or by 0.04 × 10²¹ V/m² where it is small."]}, "run_times": {"this_property": ["r²SCAN single point with electric field gradients (4 atoms, 13,750 k-points): 52 s on 4 vCPUs (Intel Xeon).", "r²SCAN single point with electric field gradients on a coarser k-mesh as a check (4 atoms, 5,184 k-points): 34 s on 4 vCPUs (Intel Xeon).", "r²SCAN single point (4 atoms, 2,890 k-points): 30 s on 4 vCPUs (Intel Xeon).", "Together these used 7.7 vCPU-minutes."]}}